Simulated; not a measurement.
{"material": "amorphous Pb₅₀Bi₃₀Te₂₀ oxide", "nominal_atomic_percent": {"Bi": 12.77, "O": 57.45, "Pb": 21.28, "Te": 8.51}, "how_its_cells_were_made": "The learned potential PET-MAD-S 1.6 cooled 6 melts of about 100 atoms (starting temperature 3900 to 4400 K) at 86 to 96 K/ps, with its pressure corrected to DFT's, to 45% of their starting temperature, and then to 300 K in a few ps. VASP, in r²SCAN+rVV10 without spin, then relaxed each glass's atoms and volume at 0 K. Springs kept the hot anions from pairing. So fast a quench leaves more disorder than a real glass has, and the composition may really crystallise or unmix.", "cell": "Number 1 of 6. One cell's values scatter about the glass's.", "atoms_in_the_cell": {"Bi": 12, "O": 57, "Pb": 21, "Te": 9}, "structure": {"method": "A learned potential's quench, last relaxed in r²SCAN+rVV10 by our DFT code.", "cubic_cell_side_angstrom": 12.323, "positions_angstrom": {"Bi": [[9.81, 11.75, 11.15], [11.45, 0.61, 4.6], [12.04, 1.98, 1.39], [8.1, 11.69, 5.21], [2.22, 7.25, 5.69], [4.14, 11.85, 1.8], [0.87, 4.67, 3.81], [4.48, 5.42, 3.49], [1.43, 8.14, 9.14], [1.12, 3.09, 7.06], [10.47, 5.44, 1.83], [2.66, 2.93, 10.84]], "O": [[2.19, 6.31, 3.27], [3.81, 1.66, 8.66], [7.47, 8.97, 4.55], [8.81, 4.0, 5.82], [5.54, 9.97, 9.84], [0.39, 12.04, 3.06], [8.26, 6.57, 3.14], [0.43, 7.78, 11.19], [11.04, 0.32, 0.64], [1.75, 5.22, 11.36], [6.3, 4.25, 4.34], [5.69, 0.77, 0.83], [9.1, 5.9, 0.39], [10.71, 3.54, 0.79], [0.32, 9.09, 3.31], [9.59, 8.91, 9.16], [2.86, 7.13, 7.7], [9.17, 1.32, 10.73], [11.58, 12.31, 10.1], [6.16, 4.75, 7.52], [0.42, 6.2, 9.13], [3.76, 3.83, 0.07], [5.98, 2.77, 11.29], [2.46, 3.39, 3.12], [4.33, 10.81, 12.19], [3.34, 1.04, 11.54], [0.27, 7.8, 6.72], [11.48, 4.16, 7.12], [11.97, 1.63, 7.86], [1.99, 0.64, 6.69], [7.62, 2.66, 1.18], [5.82, 10.91, 2.63], [1.45, 5.26, 5.73], [9.29, 10.25, 6.67], [3.44, 2.88, 5.68], [0.85, 1.98, 11.6], [6.91, 11.39, 7.17], [8.72, 11.49, 9.12], [8.91, 0.92, 6.43], [4.53, 1.5, 3.64], [4.74, 5.75, 9.81], [7.33, 7.38, 10.3], [3.25, 8.04, 10.22], [4.25, 6.11, 5.48], [9.39, 2.82, 8.3], [7.22, 10.58, 12.01], [10.68, 1.91, 3.22], [9.85, 6.2, 9.83], [10.05, 11.37, 3.96], [5.32, 7.26, 2.82], [10.05, 7.69, 4.91], [0.7, 2.65, 5.05], [6.22, 4.99, 0.47], [1.93, 11.84, 9.16], [3.14, 9.87, 2.67], [12.2, 6.27, 0.97], [7.49, 1.31, 3.81]], "Pb": [[5.94, 2.25, 5.31], [6.78, 4.95, 9.68], [4.91, 7.87, 8.74], [12.16, 11.79, 8.03], [5.42, 0.53, 10.88], [11.17, 10.67, 2.06], [11.4, 9.33, 5.63], [3.78, 6.24, 11.78], [7.25, 5.7, 5.82], [3.96, 4.79, 7.49], [11.19, 2.39, 9.92], [8.72, 3.52, 11.78], [1.61, 7.95, 1.75], [1.77, 10.54, 4.19], [7.04, 6.91, 1.11], [1.47, 12.07, 11.45], [5.12, 9.17, 3.98], [7.7, 1.15, 8.42], [7.55, 0.03, 1.77], [10.94, 6.35, 7.61], [8.52, 3.18, 3.27]], "Te": [[0.02, 5.94, 11.17], [9.16, 7.73, 10.61], [5.6, 3.18, 0.79], [3.29, 0.07, 7.91], [8.88, 8.28, 3.57], [5.69, 9.58, 11.64], [2.75, 1.87, 4.26], [8.03, 10.05, 8.08], [10.08, 2.83, 6.56]]}}, "density": {"method": "The volume that VASP's r²SCAN+rVV10 gave after the learned potential's quench.", "known_error": "It was 4% from the measured density (root mean square) in 45 oxide glasses and dense films.", "g_per_cm3": 7.92}, "thermal_conductivity": {"method": "Calculated by the harmonic theory of Allen and Feldman, in r²SCAN+rVV10 without spin, by our plane-wave PAW DFT code. That relaxed the cell's atoms again at its volume, to 0.003 eV/Å, and found its force constants by perturbation theory, at 500 eV and Γ. They were interpolated to 4×4×4 wavevectors, with the long-ranged forces of the Born charges. A mode's diffusivity sums its couplings to the others by the heat flux, and we gave that sum's delta function a Gaussian's standard deviation of 0.65 meV, which is four spacings of the lower half of the modes. The modes have Bose–Einstein statistics, and the structure is frozen at every temperature. Anharmonicity, the long free paths of sound waves, any electrons' heat and a film's interfaces are left out.", "known_error": "It usually reads low, and it failed its check on films. For about 55 bulk oxide glasses at room temperature, it gave a median 0.8 of the measured value, and 0.65 to 1.1 for eight in ten. About a quarter of those were measured as diffusivities, which we multiplied by our own heat capacities. For 19 oxide and nitride films the median was 0.8 too, but that range was 0.5 to 1.6, and it predicted the changes between one laboratory's films no better than assuming none. In–Zn and In–Ga–Zn oxides read 0.45 to 0.75, and no oxide of Hf or Zr could be checked. Other temperatures are nearly unchecked, and the cold values can be much lower still, as Si₃N₄'s was at 100 K.", "at_300_k_w_per_m_k": 0.363, "along_x_y_and_z_at_300_k_w_per_m_k": [0.378, 0.328, 0.383], "by_temperature_w_per_m_k": {"100 K": 0.226, "150 K": 0.282, "200 K": 0.321, "250 K": 0.346, "300 K": 0.363, "400 K": 0.383, "500 K": 0.394, "600 K": 0.4}}, "dielectric_response": {"method": "Perturbation theory in r²SCAN+rVV10 by our DFT code, on a shifted 2×2×2 mesh, with the ions' part from the harmonic modes at Γ. One soft mode can dominate that part in a cell.", "known_error": "These weren't themselves checked against measurements. In 356 oxide cells both constants were a median 2% above those of a method in VASP, whose static constant erred by about 25% against measured oxides. That one was 1.6 to 1.8 times too high for five of nine films with much La or Zr, and only 0.4 to 0.6 of the four highest measured constants, those of Nb₂O₅, SrTa₂O₆, LaLuO₃ and a bismuth borate.", "electronic_dielectric_constant": 5.16, "static_dielectric_constant": 26.1, "mean_born_charges_e": {"Bi": 3.77, "O": -2.46, "Pb": 2.96, "Te": 3.61}}, "run_times": ["r²SCAN+rVV10 relaxation, perturbation theory with a field and Allen–Feldman sums in our DFT code (99 atoms): 885 s on 16 vCPUs (AMD EPYC)."]}